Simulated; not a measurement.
{"formula": "K3LaU2Te6", "space_group": "C2/m", "property": "band gap", "method": {"name": "HSE06, without phonons or spin–orbit coupling", "program": "dft", "known_error": "We have no test on such magnets, and in our tests on four magnetic dioxides of actinides HSE06 missed the measured gap by 0.3 eV on average."}, "notes": ["Whether the gap is direct is judged in the zone of the magnetic cell, which is twice as large as the crystal's primitive cell and folds its bands.", "Spin–orbit coupling, which is left out, splits a partly filled f shell, and may change this gap markedly.", "The remaining notes are on the crystal's structure and ground state.", "A partly filled 5f shell has several states in r²SCAN, and a calculation can end in one that is up to 0.1 eV per atom above the lowest, with another gap and another ranking of the magnetic orders.", "The ground state's moments on uranium are the spins alone, without the orbital moments that spin–orbit coupling brings. The real moments on uranium, and their order, may be quite different, or they may vanish.", "r²SCAN+rVV10 can choose the wrong magnetic order, or give one to a crystal that really has none."], "caution": "The crystal's structure or ground state is in some doubt; see the notes after the results.", "structure": {"cell": {"a": 8.006, "b": 13.86, "c": 8.525, "beta": 108.24}, "sites": [["K", "2a", 0, 0, 0], ["K", "4g", 0, 0.3348, 0], ["La", "2d", 0, 0.5, 0.5], ["U", "4h", 0, 0.1667, 0.5], ["Te", "4i", 0.2351, 0, 0.7186], ["Te", "8j", 0.2419, 0.3312, 0.719]], "relaxed_in": "r²SCAN+rVV10", "starting_structure": "a calculated one from the Alexandria database"}, "values": {"band_gap_eV": 1.37, "gap_type": "indirect, but nearly direct", "least_direct_gap_eV": 1.38, "band_gap_with_spin_orbit_eV": null}, "ground_state": {"method": "r²SCAN+rVV10", "program": "dft", "energy_above_hull_meV_per_atom": 0, "band_gap_eV": 0.57, "band_gap_with_spin_orbit_eV": 0.4, "magnetic_order": "antiferromagnetic"}, "notes_on_the_results": {"notes": ["HSE06 with spin–orbit coupling isn't set up here for magnets. The change that the coupling makes in r²SCAN+rVV10 would leave a gap of 1.19 eV, but what it does to this partly filled shell there needn't hold in HSE06.", "The remaining notes are on the crystal's structure and ground state.", "The ground state's band edges weren't searched for again with spin–orbit coupling, so its gap with that may be too wide."]}, "run_times": {"this_property": ["HSE06 single point with band energies, 2 runs (24 atoms, 8 k-points, bands at 4 k-points, spin-polarised): 29 to 61 min each on 32 vCPUs (Intel Xeon).", "PBEsol+U single point, with its SCF unconverged (24 atoms, 4 k-points, spin-polarised): 8.4 min on 16 vCPUs (Intel Xeon).", "PBEsol+U single point (24 atoms, 4 k-points, spin-polarised): 14 min on 16 vCPUs (Intel Xeon).", "PBEsol+U single point (24 atoms, 4 k-points, spin-polarised): 46 s on 4 vCPUs (Intel Xeon).", "PBEsol+U search for the lowest filling of the orbitals (24 atoms, 4 k-points, spin-polarised, light settings): 21 min on 4 vCPUs (Intel Xeon).", "Together these used 56 vCPU-hours."]}}